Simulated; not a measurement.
{"formula": "FeP4O11", "space_group": "P-1", "property": "effective masses", "method": {"name": "r²SCAN+U without spin–orbit coupling or phonons, as the bare bands' conductivity masses, averaged over each edge's carriers at 300 K", "program": "The DFT code and BoltzTraP2 26.3.1"}, "notes": ["A carrier's mass is the harmonic mean over directions.", "The distance to the next band is the least at one k-point, among the states within 0.1 eV of the edge.", "A density-of-states mass is that of one band with both spins which would hold as many carriers.", "The moments are held in their order, which a real crystal may have lost at 300 K. Another order, even of nearly the same energy, can halve or double a heavy mass.", "Values are capped at 50 mₑ. A heavier mass is only rough, and the interpolation's noise can make it far too light.", "These masses can depend strongly on the U, and with the same U two codes differed by a quarter in one of our tests. Real carriers in such a crystal may hop as small polarons, which are left out.", "Coordinates of k are in the reciprocal axes of the conventional cell.", "The remaining notes are on the crystal's structure and ground state.", "In our tests on oxides, the gap in r²SCAN with a U missed measured ones by 0.5 eV on average, and was about as often too wide as too narrow.", "r²SCAN+U can choose the wrong magnetic order, or give one to a crystal that really has none."], "caution": "Some of these results are doubtful; see the notes after them.", "structure": {"cell": {"a": 9.208, "b": 9.269, "c": 10.697, "alpha": 108.88, "beta": 107.73, "gamma": 91.01}, "sites": [["Fe", "2i", 0.2272, 0.2689, 0.0017], ["Fe", "2i", 0.2561, 0.7814, 0.5197], ["P", "2i", 0.09, 0.4466, 0.2527], ["P", "2i", 0.098, 0.2272, 0.4099], ["P", "2i", 0.0976, 0.904, 0.2595], ["P", "2i", 0.2369, 0.5759, 0.8855], ["P", "2i", 0.2641, 0.9126, 0.0569], ["P", "2i", 0.4148, 0.1122, 0.7866], ["P", "2i", 0.4313, 0.25, 0.5727], ["P", "2i", 0.4404, 0.5874, 0.7238], ["O", "2i", 0.0304, 0.7621, 0.5367], ["O", "2i", 0.0543, 0.1888, 0.8026], ["O", "2i", 0.0807, 0.3336, 0.1146], ["O", "2i", 0.0853, 0.0851, 0.2765], ["O", "2i", 0.0873, 0.5315, 0.7535], ["O", "2i", 0.1396, 0.3661, 0.3707], ["O", "2i", 0.1818, 0.8566, 0.1426], ["O", "2i", 0.1864, 0.5963, 0.3162], ["O", "2i", 0.1985, 0.0301, 0.0016], ["O", "2i", 0.2078, 0.9095, 0.3948], ["O", "2i", 0.2376, 0.512, 0.9936], ["O", "2i", 0.2497, 0.2282, 0.5309], ["O", "2i", 0.2642, 0.7587, 0.9358], ["O", "2i", 0.2933, 0.9855, 0.6917], ["O", "2i", 0.3149, 0.64, 0.6314], ["O", "2i", 0.3669, 0.5258, 0.8207], ["O", "2i", 0.3907, 0.2357, 0.9045], ["O", "2i", 0.412, 0.3155, 0.1913], ["O", "2i", 0.4358, 0.9638, 0.1511], ["O", "2i", 0.4789, 0.4272, 0.6311], ["O", "2i", 0.4846, 0.1964, 0.7014], ["O", "2i", 0.4941, 0.1761, 0.461]], "relaxed_in": "r²SCAN+U (U = 2.5 eV on Fe)", "starting_structure": "a measured one from the Crystallography Open Database"}, "values": {"electron_mass_mₑ": 0.61, "electron_masses_by_direction_mₑ": {"at 15° from [111]": 0.59, "at 14° from [1−10]": 0.6, "at 17° from c": 0.64}, "electron_density_of_states_mass_mₑ": 0.52, "effective_density_of_conduction_states_at_300_K_per_cm3": 9.5e+18, "conduction_bottom_at": "Γ", "distance_to_the_next_conduction_band_of_its_spin_eV": 0.15, "distance_to_the_conduction_bottom_of_the_other_spin_eV": 0.01, "hole_mass_mₑ": "over 50", "hole_masses_by_direction_mₑ": {"at 5° from a": "over 50", "at 7° from the normal to the ac plane": "over 50", "at 15° from c": "over 50"}, "hole_density_of_states_mass_mₑ": 20, "effective_density_of_valence_states_at_300_K_per_cm3": 2.2e+21, "valence_top_at": "zone-boundary point k = (0, 0.5, 0)", "distance_to_the_next_valence_band_of_its_spin_eV": 0.0, "distance_to_the_valence_top_of_the_other_spin_eV": 0.07}, "ground_state": {"method": "r²SCAN+U", "program": "dft", "energy_above_hull_meV_per_atom": 0, "magnetic_order": "ferrimagnetic", "kind_of_order_is_decided_in_this_method": false}, "notes_on_the_results": {"notes": ["The valence band comes within 0.02 eV of its top at Γ too.", "Holes, whose edge lies at the zone-boundary point k = (0, 0.5, 0): 1300 mₑ at 5° from a, 5600 at 7° from the normal to the ac plane and 14000 at 15° from c, with a harmonic mean of 2900. Their band comes within 0.02 eV of that edge at Γ, where the gap counts as direct. Their density-of-states mass, that of one band with both spins which would hold as many carriers as all their valleys do, is 19.9 mₑ. Two bands of one spin meet at the edge. The other spin's edge lies about 0.07 eV lower.", "The remaining notes are on the crystal's structure and ground state.", "The magnetic order is undecided, since the lowest states are too close to rank with confidence. Its opposed Fe moments are equal, as in an antiferromagnet, and it counts as ferrimagnetic only because no symmetry relates their sites."], "on_the_method": {"known_error": "We have no test on magnets or on bands as narrow as its holes', whose masses depend strongly on the functional and the U, and whose real carriers often hop as small polarons."}}, "run_times": {"this_property": ["r²SCAN+U single point with band energies, 5 runs (64 atoms, 48 k-points, spin-polarised): from 2.4 min (bands at 50 k-points) to 7.1 min (bands at 320 k-points) on 16 vCPUs (AMD EPYC), summing to 27 min.", "BoltzTraP2, band interpolation and Boltzmann transport (64 atoms, 14 bands, 371 irreducible k-points): 5 s on 4 vCPUs (AMD EPYC).", "Together these used 7.2 vCPU-hours."]}}